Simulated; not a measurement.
{"property": "migration barrier of a dopant or an impurity", "host": "GeO2", "host_structure": "α-quartz", "guest": "Zr", "defect": "interstitial Zr", "charge": 4, "unpaired_electrons": 0, "choice_of_charge": "A rough first look in r²SCAN tried the charges +4, +3 and +2. This one was taken as the lowest of those over part of the gap. It needn't be the stable one at a given Fermi level.", "definition": "The highest point of the lowest path that was found on which the guest can travel without end in at least one direction, counted from the defect's lowest form (a form is a relaxed local minimum), at a fixed charge and spin. As for diffusion in equilibrium, the path needn't pass through that form, though a guest that starts there has to get out of it first. The guest may take a host atom's site while that atom stays beside it (within 3.3 Å for the lowest form, unless the path has a lower one, and about 4.7 Å on the way, or 0.3 Å more in the larger cell). It leaves out the energy to form the defect, and any trapping at others.", "method": "Plane-wave PAW DFT in our DFT code, on the host's r²SCAN lattice, with the supercell fixed and all atoms free. Forms were relaxed from many starts and joined by climbing-image elastic bands, in r²SCAN at 420 eV, in 72 sites with one mean-value k-point. The search then went on from its low forms and hops in 243 sites with the Γ point. In all it took 200 relaxations and 172 bands in r²SCAN. r²SCAN's barrier is from single points on the deciding structures, at 520 eV with one mean-value k-point. HSE06's adds to each of those the change from r²SCAN to HSE06 in the 72-site cell, where both relaxed the forms and the bands. HSE06 had no search of its own. The barrier has no spin polarisation. Single points at 420 eV, with the searches' k-points, then tested the lowest form and the highest saddle against r²SCAN's triplet and, if that lay under 2.5 eV above, against a start with opposite spins. Warnings about magnetism can come from those. A charged cell has a uniform background, and no correction, which would nearly cancel in a barrier. There is no zero-point, thermal, spin–orbit or added dispersion term.", "known_errors": "Against measured barriers of interstitials, r²SCAN missed 13 in covalent semiconductors, mostly silicon, by 0.11 eV on average (at worst 0.75 too low); 5 of H, Li and He in TiO₂, SnO₂ and In₂O₃ by 0.42 eV on average (at worst 1.15 too low); and 10 loosely measured ones, most in nitrides, by 0.43 eV on average (at worst 1.15 too low). HSE06 did about as well. None was of a halogen or in HfO₂, ZrO₂ or Al₂O₃, and a measured barrier can include trapping or be along a harder direction. The search can miss a lower form or path. A second one, with other random starts and twice the effort, moved 3 of 97 barriers by over 0.1 eV. VASP, on the same structures, came within 0.02 eV of 18 r²SCAN barriers of closed-shell defects in hosts with a gap, on average, and 0.11 at worst.", "migration_barrier_eV": {"r2SCAN": 1.06, "HSE06": 1.07}, "r2SCAN_barrier_is_for_travel": "along [0 0 1]", "directions": {"about": "These are r²SCAN's as relaxed, and those by extent count from form A. Directions and planes are in the conventional cell, and stand for their equivalents, which together may span more dimensions than one path does. All but the lowest had a lighter search, and so are upper bounds.", "r2SCAN_barriers_by_extent_of_travel_eV": {"along [0 0 1]": 1.06, "in all three dimensions": 1.49}}, "path": {"about": "Structures and energies here are r²SCAN's as relaxed, before the final single points, and energies count from form A. A letter stands for all of a form's copies by symmetry, and a hop may be taken either way. Up to five of the lowest forms are listed, with those on the path. Other atoms than those named may lie well off their sites.", "forms": {"A": {"r2SCAN_energy_eV": 0.0, "is": "Zr between the sites. Nearest to the guest are 2 O at 1.89 to 1.94 Å and 2 O at 2.18 to 2.28 Å."}, "B": {"r2SCAN_energy_eV": 0.04, "is": "Zr between the sites. Nearest to the guest are 1 O at 1.85 Å and 4 O at 2.15 to 2.31 Å."}, "C": {"r2SCAN_energy_eV": 0.26, "is": "Zr between the sites. Nearest to the guest are 2 O at 1.91 Å and 2 O at 2.27 Å."}, "D": {"r2SCAN_energy_eV": 0.3, "is": "Zr between the sites. Nearest to the guest are 1 O at 1.94 Å and 4 O at 2.14 to 2.21 Å."}, "E": {"r2SCAN_energy_eV": 0.36, "is": "Zr between the sites. Nearest to the guest are 2 O at 1.87 to 2.03 Å and 2 O at 2.24 to 2.25 Å."}, "F": {"r2SCAN_energy_eV": 0.62, "is": "Zr between the sites. Nearest to the guest are 8 O at 2.10 to 2.41 Å."}, "G": {"r2SCAN_energy_eV": 0.99, "is": "Zr between the sites. Nearest to the guest are 1 O at 1.86 Å and 3 O at 2.09 to 2.13 Å."}}, "hops": [{"hop": 1, "between": ["D", "A"], "largest_moves": "Ge by 1.3 Å and Zr by 0.5 Å", "r2SCAN_energies_along_it_eV": [0.3, 0.34, 0.57, 0.14, 0.06, 0.0]}, {"hop": 2, "between": ["F", "D"], "largest_moves": "Ge by 1.4 Å and Zr by 0.5 Å", "r2SCAN_energies_along_it_eV": [0.62, 0.71, 0.72, 1.03, 0.41, 0.3]}, {"hop": 3, "between": ["D", "G"], "largest_moves": "Zr by 1.8 Å", "r2SCAN_energies_along_it_eV": [0.3, 0.46, 0.84, 0.97, 1.06, 0.99], "is_the_highest": true}, {"hop": 4, "between": ["B", "G"], "largest_moves": "Zr by 1.5 Å", "r2SCAN_energies_along_it_eV": [0.04, 0.2, 0.39, 0.82, 1.0, 0.99]}, {"hop": 5, "between": ["C", "B"], "largest_moves": "Ge by 1.4 Å", "r2SCAN_energies_along_it_eV": [0.26, 0.24, 0.72, 0.12, 0.04]}], "a_sequence_of_hops_that_repeats": [1, 2, 2, 3, 4, 5, 5, 4, 3, 1], "at_the_highest_saddle": "Nearest to the guest are 1 O at 1.87 Å and 3 O at 2.11 to 2.14 Å."}, "r2SCAN_as_relaxed_by_sites_in_the_supercell_eV": {"72": 1.04, "243": 1.06, "72, for the larger cell's form and saddle": 0.96}, "structures": {"about": "The cells are the host's r²SCAN ones. The atoms are those within 4.5 Å of the guest, in Å from it, as r²SCAN relaxed them. The saddle needn't lie beside the lowest form.", "space_group": "P3_121 (152)", "conventional_cell_ang": [[4.986, 0.0, 0.0], [-2.493, 4.318, 0.0], [0.0, 0.0, 5.677]], "supercell_ang": [[-7.48, 12.955, 0.0], [-7.48, -12.955, 0.0], [0.0, 8.637, 17.032]], "lowest_form": ["Zr 0.00 0.00 0.00", "O -1.54 -0.91 0.62", "O 0.94 0.02 1.69", "O -1.13 1.83 -0.37", "O 1.98 0.29 -1.09", "O -0.57 -1.22 -1.99", "O 1.31 -2.06 -0.40", "Ge 2.84 -1.21 -0.63", "Ge 0.14 -0.03 3.25", "Ge 0.24 -2.79 -1.67", "Ge -2.44 1.57 -1.69", "O 0.97 3.13 0.77", "Ge -3.26 -0.83 0.28", "O -1.06 1.20 3.08", "O -1.35 1.16 -2.99", "Ge -0.66 3.50 0.27", "O -3.43 0.29 -1.07", "Ge -0.71 -0.35 -3.58", "Ge 2.87 1.77 -1.67", "O 1.64 2.87 -2.15", "O 3.72 -1.27 0.81", "O -0.64 -1.48 3.74", "O -0.84 -3.90 -0.96", "O 0.94 -0.13 -4.05", "O -3.95 -0.18 1.73", "O 3.82 2.02 -0.25", "O 1.18 -3.26 2.76"], "highest_saddle": ["Zr 0.00 0.00 0.00", "O 1.03 0.52 1.47", "O 0.38 -2.07 -0.09", "O -1.62 -0.93 0.98", "O 0.39 1.76 -1.15", "O -1.50 0.16 -2.04", "O -1.88 1.93 -0.05", "Ge -1.37 1.88 -1.73", "O 1.20 -1.26 -2.39", "Ge -1.23 -2.68 0.54", "Ge 2.29 -0.46 2.34", "Ge 1.48 -2.73 -1.46", "O 3.22 -0.77 0.89", "Ge 1.41 3.15 -0.58", "O 1.31 -1.81 2.85", "Ge -2.70 -0.39 2.43", "O -1.99 -3.12 -0.93", "O 3.37 0.19 -1.96", "O -1.08 2.64 2.69", "O -1.56 0.09 3.62", "O 2.99 2.55 -0.40", "O 0.83 3.83 0.86", "Ge 2.34 -0.23 -3.31", "Ge -3.61 1.97 0.48", "O 1.32 1.10 -3.82", "O -3.74 0.82 1.78", "O -1.23 -3.55 1.98", "Ge -2.61 -0.40 -3.40", "O 3.06 -2.99 -0.86", "O -1.43 3.09 -2.92"]}, "warnings_in_any_run_including_those_set_aside": {"cutoff_below_recommended": "The cutoff of 420 eV is below the recommended 500 eV.", "changed_orbitals": "An atom's p, d or f electrons moved to other orbitals or atoms between two SCF runs.", "lost_moment": "An atom or the cell lost its initial magnetic moment.", "changed_spin": "The magnetic moment of an atom or the cell changed by 0.1 Bohr magnetons between two SCF runs.", "neb_end_point": "The first end point is at least 0.010 eV higher than another geometry on the same side of the energy maximum, so the barrier from this end point is underestimated."}, "run_times": ["a first look at one charge, with several r²SCAN relaxations side by side, in our DFT code (73 atoms): 336 s on 16 vCPUs (AMD EPYC).", "a stretch of the search, which is many r²SCAN relaxations and elastic bands, in our DFT code, 4 runs (73 to 244 atoms): 2,040 to 6,453 s each on 16 vCPUs (AMD EPYC).", "r²SCAN single point, in our DFT code, 2 runs (73 atoms): 15 to 20 s each on 16 vCPUs (AMD EPYC).", "r²SCAN single point, at the higher cutoff and on the finer mesh, in our DFT code, 7 runs (244 atoms): 69 to 128 s each on 16 vCPUs (AMD EPYC, Intel Xeon).", "relaxations in r²SCAN and then in HSE06, in our DFT code, 2 runs (73 atoms): 73 to 75 s each on 16 vCPUs (AMD EPYC).", "elastic bands in r²SCAN and then in HSE06, with their ends' relaxations, in our DFT code, 5 runs (73 atoms): 247 to 521 s each on 16 vCPUs (AMD EPYC).", "HSE06 single point, in our DFT code (73 atoms): 44 s on 16 vCPUs (AMD EPYC).", "r²SCAN single points that test a closed shell against spin-polarised states, in our DFT code, 3 runs (73 to 244 atoms): 51 to 204 s each on 16 vCPUs (AMD EPYC)."]}